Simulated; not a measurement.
{"formula": "Li2MgFeF6", "space_group": "P1", "property": "band gap", "method": {"name": "HSE06, without phonons or spin–orbit coupling", "program": "dft", "known_error": "In our tests on 44 magnetic insulators of 3d metals, HSE06 missed the measured gap, mostly an edge of absorption, by 0.7 eV on average, and was usually too wide."}, "notes": ["The least direct gap is taken within one spin.", "Excitations within a partly filled d shell can absorb light far below this gap.", "Coordinates of k are in the reciprocal axes of the conventional cell.", "The remaining notes are on the crystal's structure and ground state.", "r²SCAN+U can choose the wrong magnetic order, or give one to a crystal that really has none."], "caution": "The crystal's structure or ground state is in some doubt; see the notes after the results.", "structure": {"cell": {"a": 5.064, "b": 5.07, "c": 5.441, "alpha": 116.76, "beta": 91.18, "gamma": 119.66}, "sites": [["Li", "1a", 0, 0, 0], ["Li", "1a", 0.4879, 0.9814, 0.4921], ["Mg", "1a", 0.6979, 0.4067, 0.1135], ["Fe", "1a", 0.2011, 0.4109, 0.62], ["F", "1a", 0.0927, 0.8898, 0.3214], ["F", "1a", 0.299, 0.9243, 0.8346], ["F", "1a", 0.4192, 0.5225, 0.3176], ["F", "1a", 0.607, 0.5329, 0.8336], ["F", "1a", 0.7939, 0.225, 0.332], ["F", "1a", 0.8956, 0.2116, 0.8323]], "relaxed_in": "r²SCAN+U (U = 2.5 eV on Fe)", "starting_structure": "a calculated one from the Alexandria database"}, "values": {"band_gap_eV": 4.37, "gap_type": "indirect, but nearly direct", "valence_top_at": "zone-boundary point k = (0, 0, 0.5)", "conduction_bottom_at": "zone-boundary point k = (0.5, 0, −0.5)", "least_direct_gap_eV": 4.39, "least_direct_gap_at": "zone-boundary point k = (0.5, 0, −0.5)", "sizes_of_the_largest_moments_within_atomic_spheres_μB": {"Fe": 3.45}}, "ground_state": {"method": "r²SCAN+U", "program": "dft", "energy_above_hull_meV_per_atom": 24, "band_gap_eV": 3.61, "magnetic_order": "ferromagnetic", "kind_of_order_is_decided_in_this_method": false}, "notes_on_the_results": {"notes": ["Both edges belong to the minority spin.", "The remaining notes are on the crystal's structure and ground state.", "The magnetic order is undecided, since the lowest states are too close to rank with confidence."]}, "run_times": {"this_property": ["HSE06 single point with band energies (10 atoms, 60 k-points, bands at 6 k-points, spin-polarised): 38 s on 16 vCPUs (Intel Xeon)."]}}